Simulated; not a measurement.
{"formula": "ScB2", "space_group": "P6/mmm", "property": "a calculation that gave no result", "of": {"calculation": "a search for hops corrected by DFT", "settings": {"ion": "B", "by": "interstitial", "directions": 3}}, "method": {"name": "a search for hops corrected by DFT, for the crystal as relaxed in r²SCAN", "program": "UPET 0.3.1, and the DFT code"}, "caution": "Some of these results are doubtful; see the notes after them.", "structure": {"cell": {"a": 3.142, "c": 3.526}, "sites": [["Sc", "1a", 0, 0, 0], ["B", "2d", "1/3", "2/3", 0.5]], "relaxed_in": "r²SCAN", "starting_structure": "a measured one from the Crystallography Open Database"}, "ground_state": {"method": "r²SCAN", "program": "dft", "energy_above_hull_meV_per_atom": 0, "magnetic_order": "none"}, "notes_on_the_results": {"notes": ["No barrier is given for interstitial B in all three directions, since DFT didn't settle the saddle in 10 steps from the learned potential's structure. The search ran in the learned potential PET-MAD, in a supercell of 54 atoms that repeats every 8.9 Å, with the crystal's lattice held. The interstitial is neutral, since the crystal is a metal. As the potential relaxes it in this supercell, without DFT, the interstitial can rest in several forms. The lowest turned up only along one of the paths, and is a pair of B atoms 1.53 Å apart that share one B site. Form A, which is 0.27 eV higher, is at (0.00, 0.50, 0.00), with 4 B at 1.84 Å and 2 Sc at 1.99 Å. Form B, which is 0.36 eV higher, is at (0.00, 0.50, 0.50), with 2 B at 1.44 Å. Form C, which is 0.56 eV higher, is at (0.00, 0.00, 0.50), with 6 B at 1.80 Å and 2 Sc at 2.05 Å. Energies are counted from the interstitial's lowest form, and the potential's values, in the same supercell, are in brackets. Those, and the lengths of the hops, come from structures that the potential relaxed and DFT didn't. The interstitial's hop calculated in r²SCAN is one from form A to form B, in which 2 atoms move together, by 2.97 and 0.90 Å, with its saddle at 0.80 eV (0.62). DFT's steps broke off before they had settled the saddle at 0.80 eV, so that energy is only the last step's, and is no result. The potential's own energies, on structures that it relaxed and DFT didn't, give 0.61 eV in this supercell. DFT has no energy for the saddle that limits the path, and each figure that it has comes from a run that broke down, so it is no result. In the supercell the potential has 0.61 eV for the saddle that limits its own easiest path, and on the same structures, with no atom moved, a second potential, PET-OMat, has 0.49 eV.", "In hindsight, the atoms don't move in step in the hop whose moves are 2.97 and 0.90 Å, though they're said to move together. At the top of its path, at least one of them has under a third of the fastest one's pace, for the length of its move."]}, "run_times": {"this_calculation": ["The learned potential PET-MAD, relaxations and nudged elastic bands for an interstitial's hops (55 atoms, at least 12 paths, minima and saddles relaxed again with 325 atoms): 74 min on 16 vCPUs (AMD EPYC).", "The learned potential PET-MAD, finite-difference Hessian to precondition DFT's steps, 2 runs (55 atoms): 30 to 32 s each on 4 vCPUs (Intel Xeon).", "r²SCAN single point, 13 runs (55 atoms, 98 k-points): 20 to 69 s each on 16 vCPUs (AMD EPYC), summing to 10 min.", "Together these used 22 vCPU-hours."]}}